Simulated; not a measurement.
{"formula": "Mg5In4Al", "space_group": "P4/mmm", "property": "optical response and colour of a metal", "method": {"name": "r²SCAN", "program": "dft", "known_error": "In our tests on 21 metals, its reflectance near 633 nm missed the measured one by 4 percentage points in the median, but by 19 to 28 in copper, TiN and AuAl₂, and in an earlier test by 38 in VN."}, "notes": ["The spectrum is that of independent particles, without local fields or spin–orbit coupling. The free electrons' damping isn't calculated, but taken as 0.1 eV. The transitions between bands are smeared by 0.1 eV, and their lifetimes, which would smooth peaks and dips, are left out.", "A reflectance is a flat surface's at normal incidence, and the colour is that of its mirror reflection in daylight. They and ε are means over polarisations. The film is free-standing and has that mean ε, and the sunlight is AM1.5G. The sphere is far smaller than the wavelength, and a value for a range is a mean over photon energy. The dip is the lowest clear local minimum from 390 to 750 nm, and its place is only rough.", "The lowest plasmon is taken as the first energy at which ε₁ rises through zero with an ε₂ under 2, or under 5 if that zero is sharp. The strongest peak of energy loss can lie far higher. Over 8 eV ε₁ often grazes zero, so the plasmon can be many eV wide, and another zero could have counted. Its energy hasn't been tested against measurement."], "caution": "The crystal's structure or ground state is in some doubt; see the notes after the results.", "values": {"unscreened_plasma_energy_of_free_electrons_eV": 9.14, "least_unscreened_plasma_energy_over_polarisations_eV": 9.03, "polarisation_of_plasmon_and_onset": "none, as they are those of the mean ε", "lowest_plasmon_eV": 11.66, "interband_onset_eV": null, "reflectance_percent": {"450 nm": 87, "550 nm": 81, "633 nm": 70, "650 nm": 68}, "permittivity_at_633_nm": {"ε1": -14, "ε2": 28}, "dip_in_reflectance": {"wavelength_nm": 660, "reflectance_percent": 67}, "interband_ε2": {"0.5 eV": 161, "0.75 eV": 48, "1 eV": 18, "1.25 eV": 8.6, "1.5 eV": 5.0, "2 eV": 29, "3 eV": 5.8, "5 eV": 0.87}, "plasmonic_quality_−ε1/ε2_at_633_nm": 0.52, "colour_CIELAB": {"L*": 91, "a*": -4, "b*": -5, "C*": 7}, "sunlight_absorbed_by_an_opaque_piece_percent": 13, "daylight_through_a_10_nm_film_percent": 12, "width_of_hyperbolic_range_eV": 0.0, "absorption_of_a_small_sphere_in_water_um2_per_um3": {"400 to 700 nm": 6.1, "700 to 1350 nm": 1.1}, "mean_interband_ε2_from_800_to_2500_nm": 36}, "structure": {"cell": {"a": 3.506, "c": 17.916}, "sites": [["Mg", "1a", 0, 0, 0], ["Mg", "2g", 0, 0, 0.2093], ["Mg", "2g", 0, 0, 0.4125], ["In", "2h", 0.5, 0.5, 0.1047], ["In", "2h", 0.5, 0.5, 0.3126], ["Al", "1d", 0.5, 0.5, 0.5]], "relaxed_in": "r²SCAN", "starting_structure": "a calculated one from the Alexandria database"}, "ground_state": {"method": "r²SCAN", "program": "dft", "energy_above_hull_meV_per_atom": 60, "magnetic_order": "none"}, "notes_on_the_results": {"notes": ["The free electrons' plasma energy is 9.14 eV (9.2 across c and 9.0 along c). With the transitions between bands, the lowest plasmon lies at 11.66 eV, where the mean ε₁ rises through zero and ε₂, with the free electrons' part, is 0.10.", "Up to 8 eV, the mean ε₂ of the transitions between bands has a local peak of 29 at 2.1 eV. It is already over 1 at 0.3 eV, the lowest energy that is looked at, so no onset is given. But it falls under 1 higher up. Counting only energies below 5 eV, it stays there longest from 4.80 eV, and that stretch lasts up to 20 eV, as far as is looked. A clear window, in which it stays under 1 just above the plasmon, is looked for only where the plasmon lies under 5 eV.", "At 633 nm, depending on the polarisation, it reflects 70% across c and 68% along c, a contrast of 2 points.", "Between 0.5 and 5 eV, a small sphere of it in water absorbs with its most prominent peak at 1.82 eV, where its cross-section for each volume is 8.9 μm² per μm³ and ε is −9.4 + 16i for the polarisation that absorbs most. By 5 eV that cross-section has risen further, to 81. The sphere's plasmon needs ε₁ near −3.5 and a small ε₂.", "The remaining notes are on the crystal's structure and ground state.", "Started from a learned potential's guess instead, DFT relaxes the crystal into another form, with space group P4/mmm and 21.92 Å³ per atom, which is 39 meV per atom lower, and which the energy above the hull doesn't count."]}, "run_times": {"this_property": ["r²SCAN single point with independent-particle optics (10 atoms, 288 k-points, 121 bands, k·p interpolation between the k-points): 2.1 min on 4 vCPUs (AMD EPYC)."]}}